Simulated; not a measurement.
{"formula": "SrRh4B", "space_group": "P6/mmm", "property": "electric field gradients and quadrupole couplings", "method": {"name": "r²SCAN", "program": "dft", "known_error": "In our tests on 74 crystals, 83 quadrupole couplings of various elements lay typically 10% from the measured ones, and within 25% four times in five, though small ones can be far off."}, "notes": ["The gradients are for atoms at rest. Vzz is the tensor's principal value of largest size. A coupling is the size of eQVzz/h, for the isotope's tabulated quadrupole moment Q (Stone, IAEA, INDC(NDS)-0833, 2021). A site's number counts its element's sites in the structure's order."], "structure": {"cell": {"a": 5.497, "c": 7.186}, "sites": [["Sr", "1a", 0, 0, 0], ["Sr", "1b", 0, 0, 0.5], ["Rh", "2c", "1/3", "2/3", 0], ["Rh", "6i", 0.5, 0, 0.2995], ["B", "2d", "1/3", "2/3", 0.5]], "relaxed_in": "r²SCAN", "starting_structure": "a calculated one from the Alexandria database"}, "values": {"sites": {"Sr1": {"Vzz_1e21_V_per_m2": 6.67, "asymmetry": 0.0, "isotope": "87Sr", "quadrupole_coupling_size_MHz": 49.2, "highest_NQR_line_MHz": 8.2}, "Sr2": {"Vzz_1e21_V_per_m2": 9.41, "asymmetry": 0.0, "isotope": "87Sr", "quadrupole_coupling_size_MHz": 69.4, "highest_NQR_line_MHz": 11.6}, "Rh1": {"Vzz_1e21_V_per_m2": null}, "Rh2": {"Vzz_1e21_V_per_m2": -5.18, "asymmetry": 0.4}, "B": {"Vzz_1e21_V_per_m2": -0.37, "asymmetry": 0.0, "Vzz_axis": "along c", "isotope": "11B", "quadrupole_coupling_size_MHz": 0.364, "highest_NQR_line_MHz": 0.182}}}, "ground_state": {"method": "r²SCAN", "program": "dft", "energy_above_hull_meV_per_atom": 47, "magnetic_order": "none"}, "notes_on_the_results": {"notes": ["In 10²¹ V/m², Vzz comes out as +0.6 (asymmetry 0.00) at Rh1. That isn't given as a value, since it changes much with the k-points.", "By Löwdin's projections, B's p orbital along the axis of Vzz holds 0.86 electrons, and the two across it 0.78 each on average. These counts move charge from anions to cations, so they compare only between sites with like neighbours, and to about 0.03 electron. In our tests an imbalance of under 0.2 electron followed the gradient poorly.", "At Sr1, Sr2 and Rh2, a coarser mesh of k-points may change the gradient by up to a quarter, or by 0.04 × 10²¹ V/m² where it is small."]}, "run_times": {"this_property": ["r²SCAN single point with electric field gradients (12 atoms, 1,296 k-points): 6 s on 16 vCPUs (AMD EPYC).", "r²SCAN single point with electric field gradients (12 atoms, 567 k-points): 18 s on 4 vCPUs (Intel Xeon).", "r²SCAN single point (12 atoms, 567 k-points): 24 s on 4 vCPUs (Intel Xeon).", "Together these used 4.4 vCPU-minutes."]}}